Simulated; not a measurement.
{"formula": "MoRu2", "space_group": "P6_3/mmc", "property": "optical response and colour of a metal", "method": {"name": "r²SCAN", "program": "dft", "known_error": "In our tests on 21 metals, its reflectance near 633 nm missed the measured one by 4 percentage points in the median, but by 19 to 28 in copper, TiN and AuAl₂, and in an earlier test by 38 in VN."}, "notes": ["The spectrum is that of independent particles, without local fields or spin–orbit coupling. The free electrons' damping isn't calculated, but taken as 0.1 eV. The transitions between bands are smeared by 0.1 eV, and their lifetimes, which would smooth peaks and dips, are left out.", "A reflectance is a flat surface's at normal incidence, and the colour is that of its mirror reflection in daylight. They and ε are means over polarisations. The film is free-standing and has that mean ε, and the sunlight is AM1.5G. The sphere is far smaller than the wavelength, and a value for a range is a mean over photon energy.", "The lowest plasmon is taken as the first energy at which ε₁ rises through zero with an ε₂ under 2, or under 5 if that zero is sharp. The strongest peak of energy loss can lie far higher. Over 8 eV ε₁ often grazes zero, so the plasmon can be many eV wide, and another zero could have counted. Its energy hasn't been tested against measurement."], "caution": "The crystal's structure or ground state is in some doubt; see the notes after the results.", "structure": {"cell": {"a": 5.055, "c": 8.008}, "sites": [["Mo", "4f", "1/3", "2/3", -0.0814], ["Ru", "2a", 0, 0, 0], ["Ru", "6h", 0.1754, 0.3508, 0.25]], "relaxed_in": "r²SCAN", "starting_structure": "a guess, made by putting other elements into another crystal's structure, and relaxing or resizing it with learned potentials"}, "values": {"unscreened_plasma_energy_of_free_electrons_eV": 4.01, "least_unscreened_plasma_energy_over_polarisations_eV": 3.88, "polarisation_of_plasmon_and_onset": "none, as they are those of the mean ε", "lowest_plasmon_eV": 10.59, "interband_onset_eV": null, "reflectance_percent": {"450 nm": 69, "550 nm": 71, "633 nm": 71, "650 nm": 71}, "permittivity_at_633_nm": {"ε1": -12, "ε2": 50}, "interband_ε2": {"0.5 eV": 138, "0.75 eV": 91, "1 eV": 90, "1.25 eV": 77, "1.5 eV": 71, "2 eV": 49, "3 eV": 26, "5 eV": 12}, "plasmonic_quality_−ε1/ε2_at_633_nm": 0.24, "colour_CIELAB": {"L*": 87, "a*": 0, "b*": 2, "C*": 2}, "sunlight_absorbed_by_an_opaque_piece_percent": 28, "daylight_through_a_10_nm_film_percent": 8, "width_of_hyperbolic_range_eV": 0.0, "absorption_of_a_small_sphere_in_water_um2_per_um3": {"400 to 700 nm": 7.0, "700 to 1350 nm": 2.0}, "mean_interband_ε2_from_800_to_2500_nm": 89}, "ground_state": {"method": "r²SCAN", "program": "dft", "energy_above_hull_meV_per_atom": 282, "magnetic_order": "none"}, "notes_on_the_results": {"notes": ["The free electrons' plasma energy is 4.01 eV (4.1 across c and 3.9 along c). The mean ε₁ first rises through zero at 0.76 eV, but with an ε₂ of 93 that is too damped to count as a plasmon. The lowest zero that is sharp, or has little loss, is the plasmon at 10.59 eV.", "The mean ε₂ of the transitions between bands is already over 1 at 0.3 eV, the lowest energy that is looked at, so no onset is given. A clear window, in which it stays under 1 just above the plasmon, is looked for only where the plasmon lies under 5 eV.", "At 633 nm, depending on the polarisation, it reflects 68% across c and 76% along c, a contrast of 8 points.", "The absorption of a small sphere of it in water has no strong, clear peak between 0.5 and 5 eV, but rises to 29 μm² per μm³ by 5 eV. The sphere's plasmon needs ε₁ near −3.5 and a small ε₂.", "From 0.97 eV to 1.43 eV, ε₁ is negative for one polarisation and positive for another, and that is the widest of several such stretches. But to count as hyperbolic it has to be larger in size than ε₂ in both, and no such range is 0.05 eV wide. Within that stretch it comes nearest at 1.20 eV, where ε is −12 + 72i across c and 18 + 100i along c.", "The remaining notes are on the crystal's structure and ground state.", "The crystal's relaxation moved far from the starting structure."]}, "run_times": {"this_property": ["r²SCAN single point with independent-particle optics (12 atoms, 486 k-points, 211 bands, k·p interpolation between the k-points): 5.6 min on 4 vCPUs (Intel Xeon)."]}}